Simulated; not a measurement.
{"formula": "Ge7Si25", "space_group": "P1", "property": "Seebeck coefficient against doping and temperature", "of": {"carriers": "electrons"}, "method": {"name": "Boltzmann equation at a constant relaxation time, on HSE06's bands with spin–orbit coupling, as our own script fitted them to its levels and r²SCAN's", "program": "The DFT code and BoltzTraP2 26.3.1", "known_error": "In our tests on 16 doped crystals with gaps under 1 eV in r²SCAN, it missed 66 measured coefficients by 20 μV/K in the median, and nine in ten by under 70. Our checks add no k-points between the lines that a note describes, so a value can occasionally be off by several times what they show, above all where many bands cross near an edge, as in a supercell."}, "notes": ["Each mass is that of one parabolic band with as many electrons and the same conductivity or Seebeck coefficient. Those are of the electrons alone, and count the undoped crystal's own among them.", "The values without an axis are for grains of all orientations side by side. In so low a symmetry the axes are the conductivity's principal ones, which are found anew at each doping and temperature.", "While one sign of carrier conducts, the coefficient depends on how the relaxation time changes with energy, and not on its length. The second set of values has scattering in proportion to the density of states, which in doped crystals missed measurements by more, nearly always falling short, and sometimes had the wrong sign.", "The highest power factor is sought among the dopings of 10¹⁷ to 10²¹ per cm³ that give the coefficient the carriers' own sign, and leave the Fermi level within 0.5 eV of the gap.", "Doping only moves the Fermi level in the static crystal's bands, which is crude at 10²¹ per cm³. Phonon drag and polarons are left out, and whether the crystal can be so doped or so heated isn't calculated."], "caution": "Some of these results are doubtful; see the notes after them.", "values": {"net_doping_per_cm3": [1e+18, 1e+19, 1e+20, 1e+21], "seebeck_coefficient_microvolt_per_K": {"300 K": [-515, -318, -132, -36], "600 K": [-598, -400, -209, -69], "900 K": [-604, -454, -261, -100]}, "seebeck_coefficient_with_scattering_by_density_of_states_microvolt_per_K": {"300 K": [-487, -290, -104, -24], "600 K": [-557, -359, -166, -39], "900 K": [-530, -404, -211, -59]}, "seebeck_coefficient_by_axis_microvolt_per_K": {"best conducting": {"300 K": [-511, -314, -126, -39], "600 K": [-587, -389, -197, -74], "900 K": [-603, -457, -271, -107]}, "second": {"300 K": [-518, -321, -136, -38], "600 K": [-607, -409, -218, -68], "900 K": [-595, -448, -248, null]}, "third": {"300 K": [-517, -320, -135, -32], "600 K": [-603, -405, -214, -64], "900 K": [-616, -458, -264, -95]}}, "conductivity_over_relaxation_time_1e18_per_ohm_m_s": {"300 K": [0.084, 0.83, 7.9, 63], "600 K": [0.076, 0.76, 7.3, 61], "900 K": [0.074, 0.7, 6.8, 58]}, "conductivity_over_relaxation_time_by_axis_1e18_per_ohm_m_s": {"best conducting": {"300 K": [0.098, 0.98, 9.1, 73], "600 K": [0.084, 0.84, 7.9, 70], "900 K": [0.078, 0.73, 7.2, 68]}, "second": {"300 K": [0.08, 0.79, 7.7, 61], "600 K": [0.076, 0.75, 7.4, 58], "900 K": [0.077, 0.72, 6.9, null]}, "third": {"300 K": [0.073, 0.72, 7.0, 54], "600 K": [0.068, 0.68, 6.6, 54], "900 K": [0.067, 0.64, 6.3, 53]}}, "undoped_seebeck_coefficient_microvolt_per_K": {"600 K": 22, "900 K": 23}, "undoped_seebeck_coefficient_with_scattering_by_density_of_states_microvolt_per_K": {"600 K": 332, "900 K": 192}, "undoped_seebeck_coefficient_by_axis_microvolt_per_K": {"best conducting": {"600 K": 177, "900 K": 85}, "second": {"600 K": -41, "900 K": 19}, "third": {"600 K": null, "900 K": null}}, "undoped_conductivity_over_relaxation_time_1e18_per_ohm_m_s": {"600 K": 0.00048, "900 K": 0.025}, "undoped_conductivity_over_relaxation_time_by_axis_1e18_per_ohm_m_s": {"best conducting": {"600 K": 0.00057, "900 K": 0.029}, "second": {"600 K": 0.0005, "900 K": 0.025}, "third": {"600 K": 0.00037, "900 K": 0.02}}, "undoped_carriers_of_each_sign_per_cm3": {"600 K": 3000000000000000.0, "900 K": 1.7e+17}, "fermi_level_above_the_conduction_band_bottom_eV": {"300 K": [-0.1, -0.03, 0.05, 0.27], "600 K": [-0.24, -0.12, 0.02, 0.27], "900 K": [-0.41, -0.23, -0.04, 0.25]}, "conductivity_mass_in_electron_masses": {"300 K": [0.34, 0.34, 0.35, 0.45], "600 K": [0.37, 0.37, 0.39, 0.47], "900 K": [0.4, 0.4, 0.41, 0.48]}, "seebeck_mass_in_electron_masses": {"300 K": [1.2, 1.2, 1.1, 1.2], "600 K": [1.1, 1.1, 1.1, 1.2], "900 K": [1.1, 1.1, 1.2, 1.2]}, "highest_power_factor_over_relaxation_time_1e10_W_per_m_K2_s": {"300 K": 14, "600 K": 36, "900 K": 63}, "doping_at_that_power_factor_per_cm3": {"300 K": 7e+19, "600 K": 3e+20, "900 K": 5e+20}, "seebeck_coefficient_at_that_power_factor_microvolt_per_K": {"300 K": -157, "600 K": -131, "900 K": -142}, "gap_of_these_bands_eV": 1.03}, "structure": {"cell": {"a": 6.721, "b": 6.722, "c": 15.523, "alpha": 90, "beta": 90, "gamma": 70.53}, "sites": [["Ge", "1a", 0, 0, 0], ["Ge", "1a", 0.0003, 0.5004, 0.1248], ["Ge", "1a", 0.3725, 0.873, 0.7513], ["Ge", "1a", 0.3789, 0.8723, 0.2521], ["Ge", "1a", 0.8712, 0.3775, 0.2544], ["Ge", "1a", 0.8729, 0.3722, 0.751], ["Ge", "1a", 0.9951, 0.9949, 0.2534], ["Si", "1a", -0.0001, 0.4999, 0.3804], ["Si", "1a", -0.0005, 0.4994, 0.625], ["Si", "1a", -0.0003, 0.4998, 0.8767], ["Si", "1a", 0.3733, 0.3736, 0.3782], ["Si", "1a", 0.373, 0.3732, 0.6259], ["Si", "1a", 0.3732, 0.3735, 0.8771], ["Si", "1a", 0.3729, 0.8734, 0.5022], ["Si", "1a", 0.3786, 0.8727, 0.0012], ["Si", "1a", 0.3792, 0.3729, 0.1258], ["Si", "1a", 0.4953, 0.4953, 0.2525], ["Si", "1a", 0.4949, 0.4948, 0.7514], ["Si", "1a", 0.5003, 0.0002, 0.1249], ["Si", "1a", 0.4998, -0.0002, 0.3795], ["Si", "1a", 0.4995, -0.0004, 0.625], ["Si", "1a", 0.4999, -0.0003, 0.8775], ["Si", "1a", 0.5, 0.4998, 0.0009], ["Si", "1a", 0.4995, 0.4995, 0.5021], ["Si", "1a", 0.8705, 0.8768, 0.1257], ["Si", "1a", 0.8716, 0.3773, 0.9991], ["Si", "1a", 0.8722, 0.8719, 0.3808], ["Si", "1a", 0.8722, 0.8718, 0.8747], ["Si", "1a", 0.8733, 0.3726, 0.5026], ["Si", "1a", 0.8728, 0.8726, 0.6259], ["Si", "1a", 0.9948, 0.9947, 0.7506], ["Si", "1a", 0.9995, 0.9994, 0.503]], "relaxed_in": "r²SCAN", "starting_structure": "a calculated one from the Open Quantum Materials Database"}, "ground_state": {"method": "r²SCAN", "program": "dft", "energy_above_hull_meV_per_atom": 6, "magnetic_order": "none"}, "notes_on_the_results": {"notes": ["The bands are r²SCAN's, corrected by a fit to HSE06's own levels at 35 k-points. Near the edges the fit misses a point that is left out of it by about 8 meV, on average.", "The bands have a gap of 1.03 eV, against a gap of 0.68 eV in r²SCAN with spin–orbit coupling.", "The sums count the calculated bands' states within 1.2 eV of the band edges, with BoltzTraP2's limit on the Fermi function's argument (fd._FD_XMAX) set to 60. For the second set, our script finds the mean squared velocity at each energy in bins of 0.005 meV, on up to eight randomly shifted k-meshes.", "BoltzTraP2 interpolated the bands from 2,418 k-points that symmetry leaves distinct, and misses further points near the edges by about 4 meV. The crystal's lattice planes lie up to 15.5 Å apart, so each k-point near a band edge was put on a line of 16 across the zone, at right angles to those planes. As a check, the sums were repeated with lines of half as many, and with a Fourier series that is smoother from one line to the next, each time with other random shifts. That changes the given tables of Seebeck coefficients and conductivities by 5% or less, with a coefficient's size taken as at least 86 μV/K and at most 500. Any that it changes by over 5%, or doesn't give, is null, as is an axis's coefficient wherever its conductivity is. So is any mass or power factor that rests on one, or itself changes by over 10%, or whose best doping isn't settled.", "The undoped crystal's own electrons and holes change the coefficient by 10 μV/K or more up to 10¹⁸ per cm³ at 900 K, and the second set's often at heavier doping and lower temperature too. Those values hang on the gap, and on giving electrons and holes the same relaxation time.", "The undoped values hang on the gap, and the coefficient above all on the assumption that electrons and holes have the same relaxation time. At 600 K they hold only for a perfect crystal, since a real one's defects can outnumber so few carriers. At 300 K so few carriers cross the gap that they aren't given.", "The remaining notes are on the crystal's structure and ground state.", "At its size, the gap in r²SCAN is typically 20 to 40% too narrow, by our tests, and can be under half the real one."]}, "run_times": {"this_property": ["r²SCAN+SOC single point with band energies, 15 runs (32 atoms, 32 k-points): from 43 s (bands at 5 k-points) to 3.2 min (bands at 68 k-points) on 16 vCPUs, summing to 32 min.", "Gaussian-process model of a hybrid's correction to the bands, 3 runs: 4 to 6 s each on 4 vCPUs (AMD EPYC), summing to 14 s.", "HSE06+SOC single point with band energies, 5 runs (32 atoms, 9 k-points, bands at 6 k-points, light settings): 2.4 to 4.2 min each on 32 vCPUs (AMD EPYC), summing to 18 min.", "r²SCAN+SOC single point with band energies, 25 runs (32 atoms, 32 k-points): from 2.4 min (bands at 70 k-points) to 14 min (bands at 71 k-points) on 16 vCPUs (Intel Xeon), summing to 1.8 h.", "BoltzTraP2, band interpolation and Boltzmann transport, 3 runs (32 atoms, 38 bands): from 1.8 min (1,558 irreducible k-points) to 2.4 min (2,418 irreducible k-points) on 4 vCPUs (AMD EPYC), summing to 6.1 min.", "Together these used 47 vCPU-hours."]}}